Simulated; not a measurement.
{"formula": "CoGa3", "space_group": "P4_2/mnm", "property": "orbital make-up of the electronic states", "method": {"name": "r²SCAN, with Löwdin's projections of the states", "program": "our DFT code", "known_error": "In our tests on 61 crystals, our DFT code and VASP agreed within 0.05 eV on a centre and 1 point on a share nine times in ten, but another choice of orbitals often changes a share by 10 to 60% of itself, and typically moves a centre by 0.1 eV, or by 0.3 for an early metal's d and 0.7 for a metal's p."}, "notes": ["Our DFT code projects the states on free atoms' orbitals, made orthogonal by Löwdin's method, and our own script averages over energy, so counts and shares are approximate.", "A shell's centre is the mean energy of the middle 80% of its filled states, over all its element's atoms, and its marks are the means around their 10% and 90% points. Its count includes its share of the bonds, so a formally empty shell has one too.", "Energies are from the Fermi level, and states are counted down to −12 eV, or −17 for Ga 4s and Ga 4p. A shell may have gaps between its marks, so its centre is a mean and needn't be a level. Weight in a distant band can pull a mark far out, and the centre too.", "Densities of states are of both spins, and are converged to about 5%, except beside narrow peaks and in dips. Those at the Fermi level are averaged over about 0.1 eV, so beside a steep edge they take in its tail.", "The rest of the states lies in shells that aren't named, such as most elements' outer s, or in no orbital, as between the atoms. Most metals' empty p shells aren't projected on, so their neighbours' counts and shares take in part of that weight."], "structure": {"cell": {"a": 6.179, "c": 6.404}, "sites": [["Co", "4f", 0.156, 0.156, 0], ["Ga", "4c", 0, 0.5, 0], ["Ga", "8j", 0.348, 0.348, 0.2577]], "relaxed_in": "r²SCAN", "starting_structure": "a measured one from the Crystallography Open Database"}, "values": {"filled_shells": {"Co 3d": {"electrons_per_atom": 8.0, "centre_eV": -2.31, "lower_mark_eV": -4.0, "upper_mark_eV": -1.0}, "Ga 4s": {"electrons_per_atom": 1.1, "centre_eV": -6.72, "lower_mark_eV": -10.5, "upper_mark_eV": -3.0}, "Ga 4p": {"electrons_per_atom": 2.0, "centre_eV": -4.42, "lower_mark_eV": -9.4, "upper_mark_eV": -1.3}}, "states_at_the_fermi_level_per_eV_per_atom": 0.2, "mean_states_per_eV_per_atom_in_ranges_from_the_fermi_level": {"−1.5 to 0 eV": 0.42, "−0.3 to 0 eV": 0.36, "0 to 0.3 eV": 0.18, "0 to 1.5 eV": 0.41}, "shares_at_the_fermi_level_percent": {"Co 3d": 48, "Ga 4p": 42, "Ga 4s": 8, "the rest": 2}, "states_at_the_fermi_level_per_eV_per_atom_of_its_element": {"Co 3d": 0.38, "Ga 4s": 0.021, "Ga 4p": 0.11}}, "ground_state": {"method": "r²SCAN", "program": "our DFT code", "energy_above_hull_meV_per_atom": 0, "magnetic_order": "none"}, "notes_on_the_results": {"notes": ["Within 1.5 eV of the Fermi level the density of states, per eV and atom and averaged over about 0.1 eV, is highest (1.39) at −1.45 eV. It stays above half of that from −1.58 to −1.23 eV. Unaveraged, it is under 0.002, as in a gap or a very light band, from about −0.92 to −0.52 eV."]}, "run_times": {"this_property": ["Our DFT code, r²SCAN single point with density of states (16 atoms, 6×6×6 k-mesh, 1,210-point k-mesh for the density of states): 35 s on 16 vCPUs (AMD EPYC)."]}}